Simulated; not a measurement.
{"formula": "Zn2SiO4", "space_group": "I-42m", "property": "large polarons", "method": {"name": "r²SCAN, by Fröhlich's model and Feynman's solution of it, from the band masses, the Born charges and the vibrations at Γ", "program": "dft", "known_error": "In our tests on six simple semiconductors and halides, the electrons' coupling lay within 20% of the value that follows from measurements in five (listed by Devreese, arXiv:cond-mat/0004497) and was half of it in CuCl (whose measured phonon we took from memory), and holes, edges of d or f bands and compounds of Pb, Bi or Po weren't tested."}, "notes": ["Masses are in electron masses, at the polar phonons' energy from each band edge, and α is the Fröhlich coupling. The model leaves out short-range forces, which can trap a carrier whatever its α.", "Here k is in the reciprocal vectors of the cell that is given.", "The remaining notes are on the crystal's structure and ground state.", "The gap in r²SCAN is typically 20 to 30% too narrow, by our tests."], "caution": "Some of these results are doubtful; see the notes after them.", "structure": {"cell": {"a": 4.727, "c": 7.692}, "sites": [["Zn", "4d", 0, 0.5, 0.25], ["Si", "2a", 0, 0, 0], ["O", "8i", 0.2, 0.2, 0.1215]], "relaxed_in": "r²SCAN", "starting_structure": "a calculated one from the Alexandria database"}, "values": {"electron_frohlich_coupling": 1.59, "electron_polaron_binding_meV": 108, "electron_polaron_mass_m_e": 0.5, "hole_frohlich_coupling": 3.63, "hole_polaron_binding_meV": 253, "hole_polaron_mass_m_e": 4.5, "mean_longitudinal_polar_phonon_meV": 66}, "ground_state": {"method": "r²SCAN", "program": "dft", "energy_above_hull_meV_per_atom": 30, "magnetic_order": "none"}, "notes_on_the_results": {"notes": ["ε∞ is 3.03 and ε₀ is 6.46, and 1/ε∞ − 1/ε₀, as a mean over directions, is 0.175. The longitudinal polar modes that screen most lie between 28 and 123 meV. One mean stands for them only roughly.", "Electrons, at Γ: the conductivity mass is 0.37, and α uses ⟨√m⟩² = 0.37. Summed over the polar modes, α is 1.59, and with a mean phonon of 66 meV the length √(ħ/2mω) is 12.4 Å. The polaron is bound by 108 meV, and its mass is 0.50.", "Holes, at the zone-boundary point k = (0.5, 0.5, 0): the conductivity mass is 1.9, and α uses ⟨√m⟩² = 2.0. Summed over the polar modes, α is 3.63, and with a mean phonon of 66 meV the length √(ħ/2mω) is 5.4 Å. The polaron is bound by 253 meV, and its mass is 4.5. So heavy a carrier, with so short a length, may really be a small polaron, which this model doesn't describe.", "The remaining notes are on the crystal's structure and ground state.", "The crystal lies 30 meV per atom above another structure of this formula, a measured one (COD 9007627) in space group R-3."]}, "run_times": {"this_property": ["r²SCAN DFPT Γ-point phonons, permittivity and Born charges with their ground state (7 atoms, 5×5×5 k-mesh, further k-points of its own for the field's response): 26 s on 4 vCPUs (Intel Xeon).", "r²SCAN single point with band energies, 2 runs (7 atoms, 5×5×5 k-mesh): 7 s (bands at 49 k-points) and 7 s (bands at 42 k-points) on 4 vCPUs (Intel Xeon).", "Together these used 2.7 vCPU-minutes."]}}